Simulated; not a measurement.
{"formula": "MoTe2", "space_group": "P2_1/m", "property": "electron–phonon coupling and superconductivity", "method": {"name": "An attempt at harmonic phonons and their coupling to the electrons by linear response in r²SCAN, without spin–orbit coupling", "program": "dft", "known_error": "In our tests, several metals that have been made had an imaginary phonon in PBEsol, and of the 48 that didn't, three had one in r²SCAN."}, "notes": ["The second relaxation and the linear response have no dispersion forces."], "structure": {"cell": {"a": 6.321, "b": 3.493, "c": 14.178, "beta": 92.65}, "sites": [["Mo", "2e", 0.1791, 0.25, 0.4929], ["Mo", "2e", 0.6807, 0.25, 0.0074], ["Te", "2e", 0.0838, 0.25, 0.1022], ["Te", "2e", 0.4078, 0.25, 0.8549], ["Te", "2e", 0.5614, 0.25, 0.3976], ["Te", "2e", 0.9356, 0.25, 0.645]], "relaxed_in": "r²SCAN+rVV10", "starting_structure": "a calculated one from the Materials Project"}, "values": {"electron_phonon_coupling_lambda": null, "superconducting_temperature_K": null}, "ground_state": {"method": "r²SCAN+rVV10", "program": "dft", "energy_above_hull_meV_per_atom": 15, "magnetic_order": "none"}, "notes_on_the_results": {"notes": ["No value is given. Its phonons are real at the calculated wavevectors but come out imaginary between them, as they do in a crystal that is nearly unstable, or on a mesh that is too coarse. One such is 0.9i meV, at q = (0.13, 0, 0) in the reciprocal axes of the cell that it relaxes to, in another space group, which may be a real instability or the interpolation's fault. There were 2 runs, in which the phonons' mesh, the k-points and the Fermi surface's mesh stood for supercells of the following widths. At 12, 37 and 98 Å, some phonons came out imaginary between the calculated wavevectors. At 14, 28 and 112 Å, the same happened. No larger mesh was tried, by our limits on a calculation's memory and time. For the linear response, the crystal was first relaxed again in r²SCAN, where its volume is 6.1% larger, its cell's proportions change by 7%, its atoms move by up to 0.14 Å and its space group becomes Pnma.", "The remaining notes are on the crystal's structure and ground state.", "The crystal lies 15 meV per atom above another structure of this formula, a measured one (COD 9009147) in space group P6_3/mmc."]}, "run_times": {"this_property": ["r²SCAN single point (12 atoms, 30 k-points): 5 s on 4 vCPUs (Intel Xeon 6975P-C).", "r²SCAN relaxation, 3 runs (12 atoms): from 3 s (120 k-points, 4 steps) to 4 s (140 k-points, 8 steps) on one H100 GPU, summing to 11 s.", "r²SCAN DFPT electron–phonon coupling with its ground state, Boltzmann resistivity and Eliashberg equations, stopped early after an imaginary phonon, 2 runs (12 atoms): 88 min (162 k-points, 6-point q-mesh) and 4.2 h (64 k-points, 8-point q-mesh) on 60 vCPUs.", "Together these used 343 vCPU-hours and 11 s of an H100."]}}